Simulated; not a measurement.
{"formula": "CeAcBeN3", "space_group": "P2_1/m", "property": "band gap under pressure", "method": {"name": "r²SCAN, from cells of slightly less and more volume with the shape and atoms relaxed, at 0 K", "program": "dft", "known_error": "In our tests of r²SCAN on nine mostly stiff crystals without moments, the gap's dE/d ln V was on average 1.0 eV from the measured one and its dE/dP 7 meV per GPa, though a soft crystal's error per GPa can be many times that."}, "notes": ["The slopes leave out spin–orbit coupling, which can change them.", "The remaining notes are on the crystal's structure and ground state.", "The gap in r²SCAN is typically 20 to 30% too narrow, by our tests."], "caution": "Some of these results are doubtful; see the notes after them.", "structure": {"cell": {"a": 7.15, "b": 3.502, "c": 7.527, "beta": 102.16}, "sites": [["Ce", "2e", 0.1831, 0.25, 0.1585], ["Be", "2e", 0.604, 0.25, 0.5692], ["Ac", "2e", 0.2232, 0.25, 0.6798], ["N", "2e", 0.4857, 0.25, 0.3515], ["N", "2e", 0.8455, 0.25, 0.625], ["N", "2e", 0.8494, 0.25, 0.0697]], "relaxed_in": "r²SCAN", "starting_structure": "a calculated one from the Alexandria database"}, "values": {"gap_slope_with_pressure_meV_per_GPa": -5.1, "gap_slope_with_log_volume_eV": 0.66, "least_direct_gap_slope_with_log_volume_eV": 0.85, "hydrostatic_bulk_modulus_GPa": 128}, "ground_state": {"method": "r²SCAN", "program": "dft", "energy_above_hull_meV_per_atom": 0, "band_gap_eV": 1.12, "band_gap_with_spin_orbit_eV": 1.1, "magnetic_order": "none"}, "notes_on_the_results": {"notes": ["With 2% less and more volume (steps of 0.02 in ln V), and the shape and atoms relaxed, the pressure changes by +2.68 and −2.43 GPa, which is a bulk modulus of 128 GPa. Each 1% of volume changes a by 0.34%, b by 0.41% and c by 0.30%, and the angles too.", "The r²SCAN gap changes by −15 meV when squeezed and by +11 meV when stretched, so dE/d ln V is 0.66 eV and dE/dP is −5.1 meV per GPa.", "The least direct gap changes by −19 meV when squeezed and by +15 meV when stretched, so its dE/d ln V is 0.85 eV and its dE/dP is −6.7 meV per GPa.", "A small strain leads to a lower energy, so the structure may be unstable, and these results are for it with its symmetry kept.", "A slope of under 1 eV in the volume is within the method's error, so even its sign is unsure."]}, "run_times": {"this_property": ["r²SCAN relaxation in a fixed cell, 7 runs (12 atoms, 210 k-points): from 25 s (5 steps) to 97 s (6 steps) on 16 vCPUs, summing to 7.3 min.", "r²SCAN single point with band energies, 3 runs (12 atoms, 48 k-points): from 55 s (bands at 60 k-points) to 57 s (bands at 61 k-points) on 4 vCPUs (Intel Xeon), summing to 2.8 min.", "Together these used 2.1 vCPU-hours."]}}